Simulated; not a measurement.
{"formula": "Cs4RhO4", "space_group": "I4/m", "property": "refractive index and optical absorption", "method": {"name": "r²SCAN+rVV10 by independent particles, moved to HSE06's gap, without excitons, local fields, phonons or spin–orbit coupling", "program": "dft", "known_error": "We have no test on magnets, and in our tests on 54 other crystals with direct gaps over 1.2 eV, it missed the refractive index measured below the gap by 3% on average."}, "notes": ["The onsets share the error of HSE06's gap. In our one test on a magnet of a 4d or 5d metal HSE06's gap was about 2 eV wider than the measured one, and in 44 magnetic insulators of 3d metals it missed by 0.7 eV on average.", "The remaining notes are on the crystal's structure and ground state.", "Without a U, the gap in r²SCAN+rVV10 of a compound with moments on an open d shell can be several times too narrow.", "r²SCAN+rVV10 can choose the wrong magnetic order, or give one to a crystal that really has none."], "caution": "Some of these results are doubtful; see the notes after them.", "structure": {"cell": {"a": 8.584, "c": 5.804}, "sites": [["Cs", "8h", 0.2038, 0.3988, 0], ["Rh", "2a", 0, 0, 0], ["O", "8h", 0.0679, 0.7874, 0]], "relaxed_in": "r²SCAN+rVV10", "starting_structure": "a calculated one from the Alexandria database"}, "values": {"refractive_index_at_long_wavelengths": 2.02, "electronic_permittivity": 4.07, "refractive_index_at_589_nm": 2.14, "refractive_index_at_589_nm_by_polarisation": {"across c": 2.25, "along c": 1.9}, "birefringence_at_long_wavelengths": 0.275, "birefringence_at_589_nm": 0.351, "abbe_number": null, "onset_of_direct_absorption_at_1_per_μm_eV": 2.95, "onset_above_band_gap_eV": 0.43, "onset_of_direct_absorption_at_10_per_μm_eV": 3.11, "direct_absorption_at_589_nm_per_μm": 0, "efficiency_of_an_ideal_solar_cell_0.5_μm_thick_by_direct_absorption_percent": 3.4}, "ground_state": {"method": "r²SCAN+rVV10", "program": "dft", "energy_above_hull_meV_per_atom": 8, "magnetic_order": "antiferromagnetic"}, "notes_on_the_results": {"notes": ["Every transition is moved up by 1.39 eV, which makes the least direct gap 2.60 eV, as in HSE06. The band gap in HSE06 is 2.52 eV, and without phonons nothing is absorbed between the two.", "The transition across r²SCAN+rVV10's least direct gap is forbidden or nearly so: its Kane energy 2|p|²/m is under 0.01 eV. No transition at that point up to 3.0 eV higher has a mean Kane energy of 1 eV.", "Direct absorption that is under 1 per μm, but can still matter in a thick piece, begins at the least direct gap of 2.60 eV.", "The polarisations' onsets lie close together: their spread, from where one reaches 1 per μm to where all do, is 0.03 eV.", "Up to 10 eV, the mean ε₂, smoothed by 0.1 eV, has 5 peaks, of which the lowest in energy and the most prominent are 6.2 at 3.5 eV, 4.6 at 3.8 eV, 3.3 at 4.4 eV and 4.0 at 7.9 eV.", "The mean index rises by 0.1366 from 656 to 486 nm, for an Abbe number of 8.4, which doesn't count, since the crystal absorbs at or near those wavelengths.", "Sunlight (AM1.5G) offers 5.9 mA/cm² above the band gap of 2.52 eV, of which a film 500 nm thick on a mirror, with no reflection at its front, absorbs 1.7 by direct transitions. With only the radiative loss of a perfect absorber with that gap, a film's efficiency would be 3.4%. That is as uncertain as the absorption near the edge.", "The shift exceeds the gap that it corrects, so the strength of the absorption near the edge is uncertain. Where that absorption is strong, the index is uncertain too, even at long wavelengths. In a magnet one shift for all transitions is crude, and those within an ion's own shell, which colour many such crystals, are missing.", "The order of its spins splits polarisations that the given structure makes alike, so the spread of the onsets is unsure, and the birefringence may owe something to that order.", "The remaining notes are on the crystal's structure and ground state.", "The crystal lies 8 meV per atom above another structure of this formula, one built by analogy with a form of Cs₄IrO₄, in space group C2/m.", "The ground state leaves out spin–orbit coupling, which is strong on Rh, and can change or remove the moments, and with them the order and any gap."]}, "run_times": {"this_property": ["HSE06 single point with band energies (18 atoms, 18 k-points, bands at 9 k-points, spin-polarised): 73 s on 16 vCPUs (Intel Xeon).", "r²SCAN+rVV10 single point with independent-particle optics (18 atoms, 128 k-points, 32-point k-mesh for the optics, 166 bands, k·p interpolation between the k-points, spin-polarised): 89 s on 16 vCPUs (Intel Xeon).", "r²SCAN+rVV10 single point with independent-particle optics (18 atoms, 128 k-points, 1 k-point for the optics, 37 empty bands, spin-polarised): 1.8 min on 16 vCPUs (Intel Xeon).", "Together these used 73 vCPU-minutes."]}}